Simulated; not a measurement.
{"film": "ZrAl3", "face": "D0₂₃-ZrAl₃(110)", "precursor": "ZrCp2Cl2", "co_reactants": ["Al(CH3)2Cl", "H2"], "abbreviations": {"CpH": "cyclopentadiene, C5H6", "Cp": "cyclopentadienyl, C5H5"}, "about": "A calculated cycle of thermal atomic layer deposition (ALD), in growth on one face of the film itself, so it says nothing of nucleation on another material. Its values are calculated, and use a measurement only where they say so. The precursor and the process may never have been tried, and volatility wasn't calculated. * marks an adsorbed species, (g) a gas and (s) a solid. Formulas show which atoms are joined, and no multiple bonds.", "caveat": "In rev-vdW-DF2's tests of this slab with Cl, CO and an adatom, a finer k-mesh than the energies' moved an energy of adsorption by up to 0.03 eV (1.9%), a wider cell (where the site was the same) by 0.01 eV (0.7%), and more held layers by 0.05 eV (3.6%), where the percentages are of those energies' mean size. The film is taken to be this form of the crystal, though it may grow in another, or be amorphous.", "series": ["Thermal ALD on D0₂₃-ZrAl₃(110) with Al(CH3)2Cl and then H2, in which the metal's precursor changes", "Thermal ALD on D0₂₃-ZrAl₃(110) from ZrCp2Cl2, in which the co-reactant changes", "Thermal ALD from ZrCp2Cl2 and Al(CH3)2Cl and then H2, in which the film or its face changes"], "conditions": "ZrCp2Cl2 at 10 Pa for 2 s, then Al(CH3)2Cl at 100 Pa for 10 s, then H2 at 100 Pa for 10 s, each followed by 5 s in vacuum. Single Al(CH3)2Cl units are in equilibrium with larger molecules, which are taken to land as such units with no barrier.", "method": {"slab": "The slab was cut from the crystal at rev-vdW-DF2's lattice (a = 4.007, c = 17.296 Å), and is 8.6 Å thick, with its lowest 57% of atoms held and Al outermost. In rev-vdW-DF2 it had the lowest surface energy of 26 endings of 5 low-index faces that aren't polar, each in its smallest cell, at chemical potentials midway between those of the film's equilibria with its two neighbouring solids.", "dft": "Plane-wave PAW DFT in our DFT code. Each adsorbed fragment and each step was calculated alone on a slab about 11 to 14 Å wide. Learned potentials proposed poses and paths, and rev-vdW-DF2 gave the structures and the adsorbates' harmonic vibrations. r²SCAN+rVV10, optB88-vdW and RPBE are single points on those. optB88-vdW is close kin to rev-vdW-DF2, so their agreement shows little. RPBE has no dispersion, and can leave a molecule unbound on those structures, which acts as a false barrier to its landing, so its kinetics means little for bulky precursors.", "network": "The steps were listed by rule: the loss of each ligand, the scissions of small fragments, chosen transfers of H and of ligands, and the ways to volatile products. A step outside that list may be faster. A metal complex or silane that any of our cycles doses is taken only in the pose in which it lands, even where a step makes it on the face. Some have a form that is lower by 0.2 to about 2 eV, so such a step can be far too slow. A larger ligand breaks down only by the one or two routes that a rough search with the learned potential PET-MAD found easiest, and takes H in one order. That choice matters: for one Ru precursor, adding other cycles' carbon fragments cut the growth 7 to 600 times, and the precursor's own deposition thousands of times. The co-reactant by itself runs on all this cycle's steps, which depend on the precursor's ligands, so its own deposit, and whether growth counts as self-limited, can differ greatly between cycles on one face.", "rates": "Harmonic transition-state theory, on the adsorbates' own modes less a saddle's lowest, with those under 50 cm⁻¹ raised to that, and ideal gases with their full entropy. There's no tunnelling, and equivalent paths count once. Diffusion and a molecule's landing in its adsorbed state are assumed to have no barrier. An atom joins or leaves a solid, with no barrier, as a bare adatom. On a flat face a lone one usually lies well above the solid, so the last ligand may leave more easily at a real step or island. A metal atom can also do so with one of the face's O, as at a kink, and in a further run with one halogen. Either can give etching, which may or may not be real. Where DFT's layers of a compound film's own elements, or of Al or Zn, gather into islands, atoms also pass straight between those and the solids, which can speed etching as well as growth, though a step's values are a lone adatom's. Other atoms first have to leave theirs.", "simulation": "Our own mean-field rate equations, with 15 sites a nm² and nothing fitted to measurements, ran from the clean face for up to 100 cycles. Residues can go on building up for thousands, so even a growth that isn't marked as still changing may later fall, or stop. By-products never return, one with a metal, Si or B but no C or H leaves no faster than its vapour pressure in that functional allows (where it isn't also a reactant, and the calculated solids and 100 Pa of O2 can make it up; RPBE's is often many powers of ten above the others', and can give false etching), and the face keeps its structure. In a cycle, residues stay on top and block the face, and a solid that their chemical potentials favour is only noted. The precursor was also run by itself, on the steps that all its cycles on this face share, and once more with its metal's carbides, nitrides, oxides and phosphides free to grow and one atomic layer of the film within reach. Any carbon of its own can also become graphite, with no barrier, in a third such run, and in no other. In those three its own O, and its N except on a nitride, are crowded as its other fragments are. No other solid has a surface of its own, so the model can miss the growth of an oxide that ends a real window. The cycles ended sooner only where they repeated exactly, or were very slow to integrate. Any others are marked as still changing if their deposit varied by over 5% plus 0.005 atoms a nm² in the last 30, unless they swing. A swing's mean can depend on the time steps. The metal and each calculated compound of the film's two elements can grow, with no barrier to nucleation or to mixing, though a bare metal atom reaches a compound only through its pure solid, and one atomic layer of the earlier film can react in each cycle, or in the whole of a reactant's run by itself. Many windows rest on that depth. Bare foreign adatoms that are under 1e-20 a site name no solid, unless the face also holds islands of them, or bare carbon chains.", "crowding": "A fragment's binding weakens as in DFT's layers of it, or of one with the same two or more atoms other than H, and steeply beyond the densest, which a small cell can make too sharp for a large ligand. Any other, and NH3, is raised by the layer's spreading pressure times its van der Waals footprint, and if it's volatile by at most its binding. Any attraction in DFT's layers is left out, unless single atoms gather into islands. A gas with a calculated vapour pressure counts as volatile above 1e-4 Pa, a sharp switch that can itself start or stop the growth. Only this cycle's own layers lend their curves, so another cycle on this face may crowd the same fragment differently. A molecule that may lie on top of the layer takes almost no room, so one that evaporates slowly can pile up past a layer. A metal complex's saddle is raised as its reactants are, and any other by the mean of its two sides. There are no hydrogen bonds between unlike species, so NH3 and H2O are hindered too much. In 5678 of our rev-vdW-DF2 calculations of a fragment or a saddle in a layer of another, made after this rule was chosen, the mean rise was 0.52 eV, and 0.80 eV by this rule, whose mean error was 0.50 eV (77% of the rises' mean size). 40% of those layers were of O, CO, Cl or F, and 75% on pure metals. A full layer can jam, since a step's products need their whole size in it, which can give a false lack of growth. Growth can be very sensitive to those sizes: making one residue 7% smaller cut one cycle's a hundredfold, and giving fragments that differ only in H their own sizes, in place of one, moved some onsets by over 200 K, in several functionals alike. The model also assumes that H crowds only H, that bare metal atoms crowd only each other, that a co-reactant's own O, N, halogen, Si, B, Al or Zn species crowd only each other (but for O beside a halide or oxide precursor), and that all the rest crowd each other. In DFT's layers those groups do crowd each other. The assumption stands in for a real layer's defects and for reactions on top of it, so the groups' amounts can add up to more than a real face holds. One further run has a single group. Where a layer was calculated in two cells, and its lone fragment binds more strongly in the wider one than in the narrower, that gain is left out, as is any smaller repulsion."}, "checks_against_measurements": ["This model missed our pass mark against published processes (70% of each outcome right, and temperatures within 50 K, better than guessing their median and 75% in order). So did an earlier version, whose cases guided its changes. It ran at its own doses, on flat faces, and is fitted to no case, but wasn't built blind to any. Growth counted, self-limited or not, at any temperature that the paper tried, unless one foreign solid stayed favoured. The figures are rev-vdW-DF2's. Its new cases are too few for a pass. Of 6 processes that grew the metal, it grew it in 3, but all of those are just old cases with one more dose. In 6 that grew an oxide or a nitride, it grew no metal, but nothing else either. For 7 precursors, its temperatures of decomposition were a mean 219 K from the published ones (42% of the absolute temperature; +162 K with its sign), or 120 K (23%; +40 K) if their carbon can become graphite, against 85 K for guessing their median. Many of the published ones are only upper bounds, and one is disputed. On the old cases, which are no test of the changes, it grew the metal in 19 of the 24 that did (RPBE in 4, and rev-vdW-DF2 in 2 if every adsorbate crowds every other), and wrongly in 3 of the 11 that didn't. It was off by 78 K (16%; +58 K) in 18 lowest reported temperatures of growth, against 47 K for guessing, and by 267 K (50%; +255 K) in 8 of decomposition, or 126 K (24%; +37 K) with graphite, against 86 K. Temperatures outside 50 to 650 °C count as those ends, and without graphite 9 of the 15 precursors didn't decompose below 650 °C. Most of the processes that grew the metal burn the ligands of Ru, Rh or Ir, and none confirms the model's growth from a chloride, or of a silicide or an aluminide.", "The model also missed our pass mark on published processes for Co, Cu, Ni, Pt, W and four nitrides, with no silicide or aluminide among them. They were listed beforehand, but the model was then changed after runs on closely related cycles, and a few weren't calculated. In rev-vdW-DF2 it grew the metal in 13 of 15 that did (7 if every adsorbate crowds every other, and 4 in RPBE), though two of those were only a Cu precursor's own decomposition. The count stayed at 13 until more of nitrogen's steps were added, which made it 14, but that came after these results had been seen, so the gain is no test. It grew the metal in just 2 of 12 more that had been set aside as poorer tests. It grew a conducting nitride in 2 of 10 that did, and only from 450 °C. Of 28 that gave an oxide, another nitride or nothing, it wrongly grew the conductor in 11 (4 with that crowding), and nothing in 14. With O₂ or O₃ as the only co-reactant, all 12 processes of Co, Cu, Ni and W really gave oxides, but it gave the metal in 7. It was off by a mean 122 K (23% of the absolute temperature; +89 K with its sign) in 11 lowest reported temperatures of growth, most of all on the nitrides, against 79 K for guessing their median. In 11 temperatures of decomposition, many only bounds and none on Cu or Ni, it was off by 264 K (51%; +264 K), or 135 K (26%; +84 K) with graphite, against 66 K. Those figures count as 650 °C the 2 that didn't grow below that, and the 7 that didn't decompose (1 with graphite).", "Against the tabulated enthalpies of 26 whole reactions of 12 precursors (halides, carbonyls and RuO₄), for each molecule of precursor, the mean absolute error was 1.57 eV (47% of the mean size) in rev-vdW-DF2, 1.59 (47%) in r²SCAN+rVV10, 1.94 (57%) in optB88-vdW and 1.76 (52%) in RPBE. Every one was too far uphill in every method, so the methods' spread doesn't show this error. VASP repeated three of them in all but RPBE, and was a further 0.05 to 0.36 eV uphill (2% to 13% of the error). In rev-vdW-DF2, 93 differences between them of over 0.3 eV (5.1 on average) were 15% off, and 95% had the right sign. So rev-vdW-DF2 missed our pass mark (0.5 eV and 15%). For 3 that burn two precursors' ligands, the mean absolute error was 5.53 eV (8.9% of the mean size) in rev-vdW-DF2, 4.46 (7.1%) in r²SCAN+rVV10, 5.67 (9.1%) in optB88-vdW and 4.88 (7.8%) in RPBE. So rev-vdW-DF2 missed our pass mark (the same).", "Against 15 barriers of small molecules on Ru, Rh, Ir and NiAl, derived from measurements (three are those of functionals that match molecular beams, one of them RPBE), the mean absolute error was 0.41 eV (46% of the mean size) in rev-vdW-DF2, 0.50 (55%) in r²SCAN+rVV10, 0.35 (39%) in optB88-vdW and 0.16 (18%) in RPBE. On average rev-vdW-DF2 put the 7 from the gas 0.56 eV (77%) too low, the 5 splittings on the surface 0.29 eV (31%) too low and the 3 recombinations 0.28 eV (22%) too high. In rev-vdW-DF2, 29 differences between them of over 0.2 eV (0.87 on average) were 58% off, and 86% had the right sign. So rev-vdW-DF2 missed our pass mark (0.2 eV and 25%, with differences under 50% off and 85% right in sign). RPBE met it. Trends between faces are barely tested. No measured case had a halogen, a precursor or a large ligand, or was on Mo or a silicide.", "Against 9 binding energies of H, O and small molecules on Ru, Rh and Ir, derived from measurements, the mean absolute error was 0.33 eV (29% of the mean size) in rev-vdW-DF2, 0.49 (43%) in r²SCAN+rVV10, 0.33 (29%) in optB88-vdW and 0.29 (25%) in RPBE. In rev-vdW-DF2, all of them were too strong. RPBE's error is mostly that of NH₃ and two alkanes, which it binds too weakly or not at all. In rev-vdW-DF2, 7 differences between them of over 0.2 eV (0.61 on average) were 25% off, and 100% had the right sign. So rev-vdW-DF2 missed our pass mark (0.2 eV and 25%, with differences under 50% off and 85% right in sign). Trends between faces are barely tested. No measured case had a halogen, a precursor or a large ligand, or was on Mo or a compound."], "this_network": {"fragments": 80, "steps": {"with a saddle": 113, "with no saddle on their lowest proposed path": 3, "with an estimated top": 8, "dropped, since a fragment of theirs falls apart by itself": 1}, "layers": 13}, "how_steps_are_given": "Each functional's list is the reaction energy and the barrier (electronic, in eV), and log10 of the rate constant per second at 200, 300 and 400 °C. All are for the bare face, and count from reactants that lie apart, so crowding changes them. A rate is the constant times each reactant's coverage, and a landing's is for one site at its dose's pressure. The bonds and the prefactor are rev-vdW-DF2's, and the prefactor goes with the electronic barrier at 300 °C. The lists of fastest steps rank only scissions, chosen transfers and desorption, and not additions or most other reverse steps, which may be faster.", "cycle": {"simulation": "rev-vdW-DF2's at 400 °C", "outcome": "no growth of ZrAl3, with solid ZrC favoured", "route": "A closed route for one unit of film, which doesn't run at any useful rate. It's pieced together from the commonest steps in any of that simulation's cycles, with a preference for taking up a co-reactant and for ordinary by-products. On balance this route takes up no H2. It builds more of a large ligand than it takes up, by running that ligand's breakdown backwards. That is unlikely to be real, as the listed steps can make few other large molecules.", "net": {"reaction": "ZrCp2Cl2(g) + 107/16 [Al(CH3)2Cl]2(g) → ZrAl3(s) + 21/4 Al(CH3)2Cp(g) + 41/8 AlCl3(g) + 65/4 H2(g)", "electronic energy, and free energy at 200, 300 and 400 °C with each gas at 1 bar, in eV": {"rev-vdW-DF2": [19.72, 6.21, 4.02, 1.82], "r²SCAN+rVV10": [22.24, 8.73, 6.54, 4.34], "optB88-vdW": [20.68, 7.17, 4.98, 2.78], "RPBE": [18.91, 5.4, 3.21, 1.02]}, "agreement": "The functionals agree on the sign at 300 °C, where they differ by up to 3.33 eV, or 71% of its mean size."}, "doses": [{"dose": "ZrCp2Cl2", "sum": "8/3 ZrAl3(s) + ZrCp2Cl2(g) → 11/3 ZrAl2(s) + 2/3 AlCl3(g) + 2 cyclo[CCCHCHCH]* + 2 H2(g)", "steps": [{"step": "ZrCp2Cl2(g) → ZrCp2Cl2*", "rev-vdW-DF2": [-0.99, 0.0, 3.7, 3.6, 3.6], "r²SCAN+rVV10": [-1.04, 0.0, 3.7, 3.6, 3.6], "optB88-vdW": [-1.1, 0.0, 3.7, 3.6, 3.6], "RPBE": [-0.01, 0.0, -1.2, -1.0, -0.8]}, {"step": "ZrCp2Cl2* → ZrCp2Cl* + Cl*", "rev-vdW-DF2": [-0.54, 7.6, 8.3, 8.9], "r²SCAN+rVV10": [-0.48, 0.43, 7.2, 8.0, 8.6], "optB88-vdW": [-0.5, 0.43, 7.3, 8.1, 8.6], "RPBE": [-0.3, 0.84, 2.8, 4.4, 5.5], "bonds_at_the_saddle": "Zr–Cl 3.39 Å", "log10_prefactor": 11.8}, {"step": "ZrCp2Cl* → ZrCpCl* + (Cp)*", "rev-vdW-DF2": [-0.26, 5.6, 6.9, 7.9], "r²SCAN+rVV10": [-0.31, 5.6, 6.9, 7.9], "optB88-vdW": [-0.16, 0.85, 4.6, 6.1, 7.2], "RPBE": [-0.22, 0.99, 3.1, 4.9, 6.1], "bonds_at_the_saddle": "Zr–C 3.18 Å", "log10_prefactor": 13.6}, {"step": "ZrCpCl* → ZrCl* + (Cp)*", "note": "Its top is the highest of several saddles.", "rev-vdW-DF2": [1.12, 1.74, -4.5, -1.3, 0.9], "r²SCAN+rVV10": [1.22, 1.88, -6.0, -2.5, -0.1], "optB88-vdW": [1.08, 1.68, -3.8, -0.8, 1.4], "RPBE": [0.94, 1.55, -2.5, 0.3, 2.3], "bonds_at_the_saddle": "Zr–C 4.04 Å", "log10_prefactor": 14.0}, {"step": "(Cp)* → cyclo[CCHCHCHCH]* + H*", "times": "2", "rev-vdW-DF2": [0.28, 1.22, 1.5, 3.5, 4.9], "r²SCAN+rVV10": [0.3, 1.29, 0.8, 2.9, 4.4], "optB88-vdW": [0.25, 1.32, 0.5, 2.7, 4.2], "RPBE": [0.3, 1.41, -0.5, 1.8, 3.4], "bonds_at_the_saddle": "C–H 1.67 Å", "log10_prefactor": 14.2}, {"step": "cyclo[CCHCHCHCH]* → cyclo[CCCHCHCH]* + H*", "times": "2", "rev-vdW-DF2": [-0.02, 0.97, 3.9, 5.4, 6.5], "r²SCAN+rVV10": [-0.03, 0.94, 4.2, 5.6, 6.7], "optB88-vdW": [0.04, 1.06, 2.9, 4.6, 5.8], "RPBE": [0.32, 1.26, 0.8, 2.8, 4.3], "bonds_at_the_saddle": "C–H 1.59 Å", "log10_prefactor": 14.0}, {"step": "ZrCl* → Zr* + Cl*", "rev-vdW-DF2": [0.76, 1.24, -0.8, 1.5, 3.1], "r²SCAN+rVV10": [0.78, 1.34, -1.9, 0.6, 2.3], "optB88-vdW": [0.79, 1.25, -0.9, 1.4, 3.0], "RPBE": [0.86, 1.34, -1.9, 0.6, 2.4], "bonds_at_the_saddle": "Zr–Cl 3.53 Å", "log10_prefactor": 12.4}, {"step": "2 H* → H2*", "times": "2", "note": "Its top is the highest of several saddles.", "rev-vdW-DF2": [0.5, 1.0, 2.9, 4.7, 6.0], "r²SCAN+rVV10": [0.6, 1.1, 1.8, 3.8, 5.2], "optB88-vdW": [0.48, 1.07, 2.1, 4.1, 5.5], "RPBE": [0.38, 1.03, 2.6, 4.5, 5.8], "bonds_at_the_saddle": "H–H 1.08 Å", "log10_prefactor": 13.5}, {"step": "H2* → H2(g)", "times": "2", "rev-vdW-DF2": [0.06, 0.06, 11.4, 11.4, 11.3], "r²SCAN+rVV10": [0.05, 0.05, 11.5, 11.4, 11.4], "optB88-vdW": [0.07, 0.07, 11.3, 11.3, 11.2], "RPBE": [-0.01, 0.0, 12.1, 11.9, 11.8], "log10_prefactor": 11.9}, {"step": "Zr* → Zr(s)", "reaction_energy_eV": {"rev-vdW-DF2": -0.55, "r²SCAN+rVV10": -0.43, "optB88-vdW": -0.56, "RPBE": -0.34}}, {"step": "ZrAl3(s) → ZrAl2(s) + Al*", "times": "8/3", "reaction_energy_eV": {"rev-vdW-DF2": 0.38, "r²SCAN+rVV10": 0.33, "optB88-vdW": 0.37, "RPBE": 0.32}}, {"step": "2/3 Zr(s) + Al* → 1/3 Zr2Al3(s)", "times": "3/2", "reaction_energy_eV": {"rev-vdW-DF2": -0.89, "r²SCAN+rVV10": -1.02, "optB88-vdW": -0.87, "RPBE": -0.86}}, {"step": "Zr2Al3(s) + Al* → 2 ZrAl2(s)", "times": "1/2", "reaction_energy_eV": {"rev-vdW-DF2": -0.63, "r²SCAN+rVV10": -0.85, "optB88-vdW": -0.58, "RPBE": -0.62}}, {"step": "Al* + Cl* → AlCl*", "times": "2/3", "rev-vdW-DF2": [0.34, 0.62, 6.2, 7.3, 8.1], "r²SCAN+rVV10": [0.29, 0.7, 5.2, 6.5, 7.5], "optB88-vdW": [0.33, 0.59, 6.4, 7.5, 8.3], "RPBE": [0.24, 0.61, 6.2, 7.4, 8.2], "bonds_at_the_saddle": "Al–Cl 2.81 Å", "log10_prefactor": 12.7}, {"step": "AlCl* + Cl* → AlCl2*", "times": "2/3", "rev-vdW-DF2": [-0.1, 0.17, 10.8, 11.2, 11.4], "r²SCAN+rVV10": [-0.02, 0.27, 9.8, 10.3, 10.6], "optB88-vdW": [-0.12, 0.15, 11.0, 11.3, 11.5], "RPBE": [-0.02, 0.21, 10.3, 10.8, 11.0], "bonds_at_the_saddle": "Al–Cl 3.08 Å", "log10_prefactor": 12.6}, {"step": "AlCl2* + Cl* → AlCl3*", "times": "2/3", "rev-vdW-DF2": [0.02, 0.16, 10.7, 11.0, 11.2], "r²SCAN+rVV10": [-0.03, 0.16, 10.6, 10.9, 11.1], "optB88-vdW": [-0.02, 0.15, 10.8, 11.1, 11.3], "RPBE": [0.08, 0.23, 9.9, 10.3, 10.6], "bonds_at_the_saddle": "Al–Cl 2.97 Å", "log10_prefactor": 12.4}, {"step": "AlCl3* → AlCl3(g)", "times": "2/3", "rev-vdW-DF2": [2.21, 2.21, -6.4, -2.5, 0.3], "r²SCAN+rVV10": [2.31, 2.31, -7.4, -3.3, -0.4], "optB88-vdW": [2.2, 2.2, -6.2, -2.3, 0.4], "RPBE": [1.38, 1.38, 2.5, 4.9, 6.5], "log10_prefactor": 17.0}]}, {"dose": "Al(CH3)2Cl", "sum": "11/3 ZrAl2(s) + 107/16 [Al(CH3)2Cl]2(g) + 2 cyclo[CCCHCHCH]* → 11/3 ZrAl3(s) + 21/4 Al(CH3)2Cp(g) + 107/24 AlCl3(g) + 57/4 H2(g)", "steps": [{"step": "[Al(CH3)2Cl]2(g) → 2 Al(CH3)2Cl*", "times": "107/16", "rev-vdW-DF2": [-1.64, 0.0, 4.4, 2.6, 1.0], "r²SCAN+rVV10": [-1.8, 0.0, 4.7, 3.8, 2.2], "optB88-vdW": [-1.51, 0.0, 4.5, 3.0, 1.4], "RPBE": [-0.26, 0.0, -1.4, -3.3, -4.6]}, {"step": "Al(CH3)2Cl* → Al(CH3)Cl* + CH3*", "times": "107/8", "note": "Its lowest proposed path had no saddle. Any further barrier is the height of a pose on that path over the lowest one.", "rev-vdW-DF2": [-0.04, 0.0, 13.0, 13.1, 13.1], "r²SCAN+rVV10": [0.04, 0.04, 13.0, 13.1, 13.0], "optB88-vdW": [-0.05, 0.0, 13.0, 13.1, 13.1], "RPBE": [-0.2, 0.0, 13.0, 13.1, 13.1], "log10_prefactor": 13.1}, {"step": "Al(CH3)Cl* → Al(CH3)* + Cl*", "times": "21/4", "rev-vdW-DF2": [-0.05, 0.12, 11.5, 11.7, 11.9], "r²SCAN+rVV10": [-0.11, 0.16, 11.1, 11.4, 11.6], "optB88-vdW": [-0.01, 0.13, 11.5, 11.7, 11.9], "RPBE": [-0.1, 0.11, 11.7, 11.9, 12.0], "bonds_at_the_saddle": "Al–Cl 3.12 Å", "log10_prefactor": 12.8}, {"step": "Al(CH3)Cl* → AlCl* + CH3*", "times": "11/3", "rev-vdW-DF2": [0.43, 0.43, 8.0, 8.7, 9.2], "r²SCAN+rVV10": [0.41, 0.41, 8.1, 8.8, 9.3], "optB88-vdW": [0.43, 0.43, 7.9, 8.6, 9.1], "RPBE": [0.32, 0.41, 7.9, 8.7, 9.2], "bonds_at_the_saddle": "Al–C 2.50 Å", "log10_prefactor": 12.5}, {"step": "AlCl* → Al* + Cl*", "times": "11/3", "rev-vdW-DF2": [-0.34, 0.27, 9.5, 10.0, 10.3], "r²SCAN+rVV10": [-0.29, 0.42, 7.9, 8.7, 9.2], "optB88-vdW": [-0.33, 0.27, 9.5, 10.0, 10.3], "RPBE": [-0.24, 0.37, 8.5, 9.1, 9.6], "bonds_at_the_saddle": "Al–Cl 2.81 Å", "log10_prefactor": 12.4}, {"step": "Al(CH3)Cl* + Cl* → Al(CH3)Cl2*", "times": "107/24", "rev-vdW-DF2": [0.0, 0.13, 11.2, 11.4, 11.6], "r²SCAN+rVV10": [-0.01, 0.15, 10.9, 11.2, 11.4], "optB88-vdW": [-0.04, 0.1, 11.5, 11.7, 11.8], "RPBE": [0.07, 0.18, 10.6, 10.9, 11.2], "bonds_at_the_saddle": "Al–Cl 3.16 Å", "log10_prefactor": 12.5}, {"step": "Al(CH3)Cl2* → AlCl2* + CH3*", "times": "107/24", "rev-vdW-DF2": [0.34, 0.34, 8.9, 9.5, 9.9], "r²SCAN+rVV10": [0.4, 0.4, 9.1, 9.6, 10.0], "optB88-vdW": [0.34, 0.34, 8.7, 9.3, 9.7], "RPBE": [0.23, 0.34, 8.6, 9.3, 9.7], "bonds_at_the_saddle": "Al–C 2.47 Å", "log10_prefactor": 12.4}, {"step": "AlCl2* + Cl* → AlCl3*", "times": "107/24", "values": "as above"}, {"step": "AlCl3* → AlCl3(g)", "times": "107/24", "values": "as above"}, {"step": "ZrAl2(s) + Al* → ZrAl3(s)", "times": "11/3", "reaction_energy_eV": {"rev-vdW-DF2": -0.38, "r²SCAN+rVV10": -0.33, "optB88-vdW": -0.37, "RPBE": -0.32}}, {"step": "CH3* → CH2* + H*", "times": "65/4", "rev-vdW-DF2": [-0.19, 1.27, -0.1, 2.0, 3.5], "r²SCAN+rVV10": [-0.21, 1.28, -0.2, 1.9, 3.4], "optB88-vdW": [-0.19, 1.35, -0.9, 1.3, 2.9], "RPBE": [-0.04, 1.44, -1.8, 0.6, 2.3], "bonds_at_the_saddle": "C–H 1.62 Å", "log10_prefactor": 13.2}, {"step": "CH2* → CH* + H*", "times": "65/4", "rev-vdW-DF2": [0.4, 1.18, 2.0, 3.9, 5.3], "r²SCAN+rVV10": [0.32, 1.28, 0.9, 3.1, 4.6], "optB88-vdW": [0.4, 1.22, 1.6, 3.6, 5.0], "RPBE": [0.58, 1.36, 0.1, 2.4, 4.0], "bonds_at_the_saddle": "C–H 1.75 Å", "log10_prefactor": 14.3}, {"step": "2 CH* → C2H2*", "times": "13/2", "rev-vdW-DF2": [-0.13, 0.97, 2.0, 3.8, 5.0], "r²SCAN+rVV10": [-0.02, 1.27, -1.2, 1.1, 2.8], "optB88-vdW": [-0.02, 1.03, 1.3, 3.3, 4.6], "RPBE": [-0.18, 0.96, 2.1, 3.9, 5.1], "bonds_at_the_saddle": "C–C 2.19 Å", "log10_prefactor": 12.3}, {"step": "C2H2* → CHC* + H*", "times": "13/2", "rev-vdW-DF2": [0.8, 1.63, -2.1, 0.7, 2.7], "r²SCAN+rVV10": [0.99, 1.89, -4.8, -1.6, 0.7], "optB88-vdW": [0.78, 1.61, -1.8, 0.9, 2.8], "RPBE": [0.84, 1.67, -2.4, 0.4, 2.4], "bonds_at_the_saddle": "C–H 1.92 Å", "log10_prefactor": 15.1}, {"step": "CHC* + CH* → CHCHC*", "times": "13/4", "rev-vdW-DF2": [-0.54, 0.82, 3.9, 5.4, 6.5], "r²SCAN+rVV10": [-0.48, 0.86, 3.4, 5.1, 6.2], "optB88-vdW": [-0.48, 0.84, 3.6, 5.2, 6.3], "RPBE": [-0.64, 0.81, 3.9, 5.5, 6.5], "bonds_at_the_saddle": "C–C 2.09 Å", "log10_prefactor": 12.6}, {"step": "CHCHC* + CHC* → CCHCHCHC*", "times": "13/4", "rev-vdW-DF2": [-0.3, 0.87, 3.7, 5.3, 6.4], "r²SCAN+rVV10": [-0.37, 0.97, 2.6, 4.4, 5.7], "optB88-vdW": [-0.36, 0.88, 3.5, 5.2, 6.3], "RPBE": [-0.44, 0.95, 2.8, 4.6, 5.8], "bonds_at_the_saddle": "C–C 2.12 Å", "log10_prefactor": 12.9}, {"step": "CCHCHCHC* → cyclo[CCCHCHCH]*", "times": "13/4", "rev-vdW-DF2": [-0.64, 0.34, 9.3, 10.0, 10.4], "r²SCAN+rVV10": [-0.59, 0.44, 8.2, 9.1, 9.6], "optB88-vdW": [-0.51, 0.4, 8.7, 9.4, 10.0], "RPBE": [-0.65, 0.3, 9.8, 10.3, 10.7], "bonds_at_the_saddle": "C–C 2.25 Å", "log10_prefactor": 13.0}, {"step": "cyclo[CCCHCHCH]* + H* → cyclo[CCHCHCHCH]*", "times": "21/4", "rev-vdW-DF2": [0.02, 1.0, 2.6, 4.5, 5.8], "r²SCAN+rVV10": [0.03, 0.97, 2.9, 4.7, 6.0], "optB88-vdW": [-0.04, 1.03, 2.3, 4.2, 5.6], "RPBE": [-0.32, 0.94, 3.1, 4.9, 6.2], "bonds_at_the_saddle": "C–H 1.59 Å", "log10_prefactor": 13.2}, {"step": "cyclo[CCHCHCHCH]* + H* → (Cp)*", "times": "21/4", "rev-vdW-DF2": [-0.28, 0.95, 3.2, 4.9, 6.1], "r²SCAN+rVV10": [-0.3, 0.99, 2.8, 4.5, 5.8], "optB88-vdW": [-0.25, 1.07, 1.9, 3.8, 5.2], "RPBE": [-0.3, 1.12, 1.4, 3.4, 4.9], "bonds_at_the_saddle": "C–H 1.67 Å", "log10_prefactor": 13.2}, {"step": "Al(CH3)* + (Cp)* → Al(CH3)(Cp)*", "times": "21/4", "note": "Its lowest proposed path had no saddle. Any further barrier is the height of a pose on that path over the lowest one.", "rev-vdW-DF2": [0.25, 0.25, 9.6, 10.1, 10.5], "r²SCAN+rVV10": [0.31, 0.31, 8.9, 9.5, 10.0], "optB88-vdW": [0.24, 0.24, 9.7, 10.2, 10.6], "RPBE": [0.41, 0.41, 7.9, 8.7, 9.3], "log10_prefactor": 12.3}, {"step": "Al(CH3)(Cp)* + CH3* → Al(CH3)2(Cp)*", "times": "21/4", "rev-vdW-DF2": [0.05, 0.05, 10.5, 10.6, 10.7], "r²SCAN+rVV10": [-0.04, 0.0, 11.4, 11.3, 11.3], "optB88-vdW": [0.08, 0.08, 10.2, 10.4, 10.5], "RPBE": [0.28, 0.28, 8.2, 8.7, 9.0], "bonds_at_the_saddle": "Al–C 2.35 Å", "log10_prefactor": 11.1}, {"step": "Al(CH3)2(Cp)* → Al(CH3)2Cp(g)", "times": "21/4", "rev-vdW-DF2": [1.44, 1.44, 4.2, 6.7, 8.5], "r²SCAN+rVV10": [1.59, 1.59, 2.7, 5.5, 7.4], "optB88-vdW": [1.38, 1.38, 4.9, 7.3, 9.0], "RPBE": [0.12, 0.12, 13.0, 13.1, 13.1], "log10_prefactor": 19.4}, {"step": "2 H* → H2*", "times": "57/4", "values": "as above"}, {"step": "H2* → H2(g)", "times": "57/4", "values": "as above"}]}]}, "competing_reactions": {"fastest_steps_of_each_reactant_and_ligand": {"ZrCp2Cl2*": [{"step": "ZrCp2Cl2* → ZrCp2Cl2(g)", "rev-vdW-DF2": [0.99, 0.99, 7.5, 9.1, 10.3], "r²SCAN+rVV10": [1.04, 1.04, 6.9, 8.7, 9.9], "optB88-vdW": [1.1, 1.1, 6.3, 8.2, 9.5], "RPBE": [0.01, 0.01, 13.0, 13.1, 13.1], "log10_prefactor": 17.8}, {"step": "ZrCp2Cl2* → ZrCp2Cl* + Cl*", "values": "as above"}, {"step": "ZrCp2Cl2* + Al(CH3)2* → ZrCp2Cl* + Al(CH3)2Cl*", "note": "Its top isn't a converged saddle, but is held where a learned potential's was.", "rev-vdW-DF2": [-0.56, 7.1, 8.0, 8.7], "r²SCAN+rVV10": [-0.52, 0.49, 7.5, 8.4, 9.0], "optB88-vdW": [-0.55, 0.48, 7.6, 8.5, 9.1], "RPBE": [-0.23, 0.71, 5.2, 6.4, 7.4], "log10_prefactor": 12.7}], "Al(CH3)2Cl*": [{"step": "Al(CH3)2Cl* → Al(CH3)Cl* + CH3*", "values": "as above"}, {"step": "Al(CH3)2Cl* → Al(CH3)2* + Cl*", "rev-vdW-DF2": [0.02, 0.11, 11.6, 11.8, 11.9], "r²SCAN+rVV10": [0.04, 0.15, 11.2, 11.5, 11.6], "optB88-vdW": [0.05, 0.12, 11.5, 11.7, 11.9], "RPBE": [-0.06, 0.08, 11.8, 12.0, 12.1], "bonds_at_the_saddle": "Al–Cl 3.08 Å", "log10_prefactor": 12.7}, {"step": "Al(CH3)2Cl* → Al(CH3)2Cl(g)", "rev-vdW-DF2": [1.46, 1.46, 3.0, 5.5, 7.3], "r²SCAN+rVV10": [1.62, 1.62, 1.3, 4.1, 6.1], "optB88-vdW": [1.42, 1.42, 3.4, 5.8, 7.6], "RPBE": [0.6, 0.6, 12.1, 13.1, 13.1], "log10_prefactor": 18.3}], "H2*": [{"step": "H2* → H2(g)", "values": "as above"}, {"step": "H2* → 2 H*", "note": "Its top is the highest of several saddles.", "rev-vdW-DF2": [-0.5, 0.49, 5.4, 6.1, 6.6], "r²SCAN+rVV10": [-0.6, 0.51, 5.2, 6.0, 6.5], "optB88-vdW": [-0.48, 0.59, 4.4, 5.3, 5.9], "RPBE": [-0.38, 0.65, 3.7, 4.7, 5.4], "bonds_at_the_saddle": "H–H 1.08 Å", "log10_prefactor": 10.4}, {"step": "H2* + Cl* → HCl* + H*", "note": "Its top is the highest of several saddles.", "rev-vdW-DF2": [1.34, 1.49, -5.1, -2.6, -0.8], "r²SCAN+rVV10": [1.38, 1.57, -6.0, -3.3, -1.4], "optB88-vdW": [1.39, 1.57, -6.0, -3.3, -1.4], "RPBE": [1.29, 1.59, -6.3, -3.5, -1.6], "bonds_at_the_saddle": "H–H 1.24 Å, H–Cl 1.44 Å", "log10_prefactor": 10.5}], "(Cp)*": [{"step": "(Cp)* → cyclo[CCHCHCHCH]* + H*", "values": "as above"}], "CH3*": [{"step": "CH3* → CH2* + H*", "values": "as above"}, {"step": "CH3* → CH3(g)", "rev-vdW-DF2": [2.19, 2.19, -6.6, -2.8, -0.2], "r²SCAN+rVV10": [2.03, 2.03, -5.0, -1.5, 1.0], "optB88-vdW": [2.19, 2.19, -6.7, -2.8, -0.2], "RPBE": [1.84, 1.84, -3.0, 0.2, 2.4], "log10_prefactor": 16.4}]}, "the_precursor_alone": {"about": "One dose and purge of the precursor on the clean face at 400 °C, in rev-vdW-DF2's simulation.", "gases_given_off_less_taken_up_per_nm2": {"H2(g)": 2.9, "ZrCp2Cl2(g)": -1.2, "ZrCl4(g)": 0.48, "AlCl(g)": 0.31, "AlCl3(g)": 0.083, "AlCp(g)": 0.035, "C2H2(g)": 0.018}, "left_on_each_nm2": {"C*": 0.94, "cyclo[CCCHCHCH]*": 0.69, "CCHCHCC*": 0.6, "C2*": 0.56, "Zr(cyclo[CCHCHCHCH])*": 0.43, "Zr(Cp)*": 0.29}, "one_of_its_routes": "ZrCp2Cl2(g) → 1/2 Zr(Cp)* + 1/2 ZrCl4(g) + 3/2 cyclo[CCCHCHCH]* + 3/2 H2(g)", "steps": [{"step": "ZrCp2Cl2(g) → ZrCp2Cl2*", "values": "as above"}, {"step": "ZrCp2Cl2* → ZrCp2Cl* + Cl*", "values": "as above"}, {"step": "ZrCp2Cl* → ZrCpCl* + (Cp)*", "values": "as above"}, {"step": "ZrCpCl* → Zr(Cp)* + Cl*", "times": "1/2", "rev-vdW-DF2": [-0.09, 7.4, 8.4, 9.1], "r²SCAN+rVV10": [-0.06, 0.61, 6.6, 7.7, 8.5], "optB88-vdW": [-0.09, 0.52, 7.5, 8.5, 9.2], "RPBE": [-0.23, 0.46, 8.2, 9.0, 9.6], "bonds_at_the_saddle": "Zr–Cl 3.46 Å", "log10_prefactor": 13.0}, {"step": "ZrCpCl* → ZrCl* + (Cp)*", "times": "1/2", "values": "as above"}, {"step": "(Cp)* → cyclo[CCHCHCHCH]* + H*", "times": "3/2", "values": "as above"}, {"step": "cyclo[CCHCHCHCH]* → cyclo[CCCHCHCH]* + H*", "times": "3/2", "values": "as above"}, {"step": "ZrCl* + Cl* → ZrCl2*", "times": "1/2", "rev-vdW-DF2": [-0.1, 0.6, 6.4, 7.6, 8.3], "r²SCAN+rVV10": [-0.11, 0.66, 5.8, 7.0, 7.9], "optB88-vdW": [-0.1, 0.59, 6.5, 7.6, 8.4], "RPBE": [0.0, 0.65, 6.0, 7.2, 8.0], "bonds_at_the_saddle": "Zr–Cl 3.36 Å", "log10_prefactor": 12.8}, {"step": "ZrCl2* + Cl* → ZrCl3*", "times": "1/2", "rev-vdW-DF2": [0.16, 0.55, 6.2, 7.3, 8.0], "r²SCAN+rVV10": [0.21, 0.63, 5.4, 6.6, 7.4], "optB88-vdW": [0.16, 0.54, 6.3, 7.4, 8.1], "RPBE": [0.35, 0.72, 4.5, 5.9, 6.8], "bonds_at_the_saddle": "Zr–Cl 3.37 Å", "log10_prefactor": 12.2}, {"step": "ZrCl3* + Cl* → ZrCl4*", "times": "1/2", "rev-vdW-DF2": [-0.47, 0.5, 7.4, 8.4, 9.0], "r²SCAN+rVV10": [-0.55, 0.57, 6.6, 7.7, 8.5], "optB88-vdW": [-0.49, 0.46, 7.9, 8.7, 9.3], "RPBE": [-0.35, 0.46, 7.9, 8.7, 9.3], "bonds_at_the_saddle": "Zr–Cl 5.70 Å", "log10_prefactor": 12.8}, {"step": "ZrCl4* → ZrCl4(g)", "times": "1/2", "rev-vdW-DF2": [2.44, 2.44, -7.7, -3.3, -0.3], "r²SCAN+rVV10": [2.6, 2.6, -9.4, -4.8, -1.6], "optB88-vdW": [2.44, 2.44, -7.7, -3.3, -0.3], "RPBE": [1.11, 1.11, 6.5, 8.4, 9.7], "log10_prefactor": 18.1}, {"step": "2 H* → H2*", "times": "3/2", "values": "as above"}, {"step": "H2* → H2(g)", "times": "3/2", "values": "as above"}]}, "by_thermodynamics": {"about": "Each reactant's most favourable overall reaction by itself or with the film, whatever its rate, among the calculated solids and this network's gases, by rev-vdW-DF2's free energy at 300 °C.", "ZrCp2Cl2": {"reaction": "38/13 ZrAl3(s) + ZrCp2Cl2(g) → 2.026 Al4C3(s) + 2/3 AlCl3(s) + 51/13 ZrC(s) + 5 H2(g)", "electronic energy, and free energy at 200, 300 and 400 °C with each gas at 1 bar, in eV": {"rev-vdW-DF2": [-3.71, -6.66, -7.0, -7.36], "r²SCAN+rVV10": [-4.16, -7.1, -7.44, -7.8], "optB88-vdW": [-5.11, -8.06, -8.4, -8.76], "RPBE": [0.45, -2.49, -2.83, -3.19]}, "agreement": "The functionals agree on the sign at 300 °C, where they differ by up to 5.57 eV, or 87% of its mean size."}, "Al(CH3)2Cl": {"reaction": "6/13 ZrAl3(s) + Al(CH3)2Cl(g) → 0.5128 Al4C3(s) + 1/3 AlCl3(s) + 6/13 ZrC(s) + 3 H2(g)", "electronic energy, and free energy at 200, 300 and 400 °C with each gas at 1 bar, in eV": {"rev-vdW-DF2": [-0.19, -1.27, -1.38, -1.51], "r²SCAN+rVV10": [-0.2, -1.28, -1.39, -1.52], "optB88-vdW": [-0.44, -1.51, -1.63, -1.75], "RPBE": [1.14, 0.07, -0.05, -0.17]}, "agreement": "The functionals agree on the sign at 300 °C, where they differ by up to 1.58 eV, or 142% of its mean size."}, "H2": "none"}, "decomposition_in_the_gas": {"method": "Single points in Gaussian bases in our DFT code, on PBE0-D3(BJ) structures, for the single steps that a search with the learned potential OrbMol-v2 found likeliest. Saddles have transition-state theory's rates, and bonds that break without one a ceiling, from rejoining at every collision. The rates are for 10 Pa of the vapour in 100 Pa of N2, and are forward ones alone, so less is lost where the products rejoin. Surfaces, chains and routes of several steps aren't counted, and can be far faster. Against 5 measured rates of silanes' and aluminium alkyls' eliminations at high pressure, the rates were off by a mean factor of 18.1 in ωB97M-V, 19.8 in PBE0-D3(BJ) and 86.0 in r²SCAN-D4. As free-energy barriers, in ωB97M-V, 8 differences between them of over 0.2 eV (0.68 on average) were 29% off, and 100% had the right sign. So ωB97M-V missed our pass mark (tenfold, with differences under 50% off and 85% right in sign). No transition metal's rate was checked, nor the slowing at low pressure. These rates aren't in the simulation.", "ZrCp2Cl2": {"fastest_at_400_°C": "ZrCp2Cl2 → ZrCpCl2 + Cp", "log10 of a ceiling on the calculated channels' forward rate per second at 200, 300 and 400 °C": {"ωB97M-V": [-19.7, -12.6, -7.7], "PBE0-D3(BJ)": [-18.7, -11.8, -7.0], "r²SCAN-D4": [-17.4, -10.7, -6.1], "ωB97M(2)": [-21.2, -13.9, -8.8]}}, "Al(CH3)2Cl": {"fastest_at_400_°C": "Al(CH3)2Cl → Al(CH3)Cl + CH3", "doubts": ["Some of these results are doubtful; see the notes after them."], "log10 of a ceiling on the calculated channels' forward rate per second at 200, 300 and 400 °C": {"ωB97M-V": [-21.8, -14.8, -9.9], "PBE0-D3(BJ)": [-19.4, -12.7, -8.2], "r²SCAN-D4": [-18.0, -11.5, -7.2], "ωB97M(2)": [-21.3, -14.4, -9.6], "CCSD(T)": [-20.6, -13.8, -9.1]}, "notes_on_the_results": {"doubts": ["The splitting of Al2(CH3)4Cl2 isn't counted as decomposition. In ωB97M-V, 0.942% of the formula units in 10 Pa are single Al(CH3)2Cl at 100 °C, and 100% at 400 °C. The total lacks their reactions with each other, and the oligomers' own channels."]}}, "H2": {"fastest_at_400_°C": "H2 → 2 H", "log10 of a ceiling on the calculated channels' forward rate per second at 200, 300 and 400 °C": {"ωB97M-V": [-39.8, -31.6, -25.8], "PBE0-D3(BJ)": [-38.0, -30.1, -24.5], "r²SCAN-D4": [-39.4, -31.3, -25.6], "ωB97M(2)": [-39.8, -31.6, -25.8], "CCSD(T)": [-40.2, -31.9, -26.1]}}}}, "simulated_growth": {"about": "Simulated every 25 °C. Growth is the metal's atoms a nm² in the last cycle, and counts from 0.15. It's unlimited, as in chemical vapour deposition, if it's over 30 or if a dose of the precursor by itself still deposits over a quarter as much after 200 to 1,900 s of it, on the shared steps, which lack any traps or routes that this cycle's add. That deposit may then still be changing, by tenfold or more. What one reactant deposits otherwise is named at about that share, and etching is a net loss of the metal. Such rates assume an endless supply of gas. Self-limited growth needn't be saturated, since the cycle may clear the residues that stop a reactant by itself. A window is where growth is self-limited, the metal's share of the deposit is within 9 at.% of the film's, the precursor doesn't go on depositing with its residues, and no foreign solid is named. One is named only if it's favoured at the end of every dose (in unlimited growth, of the precursor's), among the elements and the incomplete set of compounds, nearly all binary, that were calculated. The face also has to hold over one atom a nm² of each of its foreign elements, even if only in whole ligands, so a solid may be favoured within a window too. Of several, the one that gains most for each of its atoms is named, though another may be more stable. All four functionals put every checked deposition from a halide, a carbonyl or RuO4 too far uphill, by about half of its enthalpy's mean size, so a lack of growth, or etching, may be false even where they agree.", "doubt": "The precursor's carbon has no sink in the model's main runs, so any that stays shuts the face, and limits the growth by assumption. A lack of deposition by the precursor alone, or a window's upper end, is therefore no sign that it's stable. In the other limit, if its carbon can also become graphite with no barrier, which may be too easy, the precursor alone first goes on depositing at 375 °C in rev-vdW-DF2. Only bare C atoms and chains become graphite, so any other fragments can jam the face, and delay that by over 100 K. Up to 400 °C the film is etched as ZrCl4 in only some functionals (275 to 325 and 375 to 400 °C in optB88-vdW), so that may be their error.", "rev-vdW-DF2": {"outcomes": {"50 to 125 °C": "no growth of ZrAl3, with solid ZrC favoured", "150 to 175 °C": "no growth of ZrAl3, with solid C favoured", "200 to 475 °C": "no growth of ZrAl3, with solid ZrC favoured", "500 °C": "etching, with solid ZrC favoured", "525 °C": "etching", "550 to 650 °C": "etching; a dose converts or removes nearly all of the main solid within reach, so the amounts may depend on that assumed depth"}, "°C": [100, 150, 200, 250, 300, 350, 400], "Zr in a cycle": [0, 0, 0, 0, -0.013, -0.083, -0.033], "Al in a cycle": [0, 0, 0, 0, -0.04, -0.25, -0.1], "Zr from the precursor alone, with no sink for its carbon": [0, 0, 0, 0, 0, 0, 0], "Zr from the precursor alone, if its residues can form solids, and its carbon graphite, with no barrier": [0, 0, 0, 0, 0, 0.055, 0.4], "C left in broken ligands by its first dose": [1.2, 5.5, 6.1, 6.3, 7.2, 9.8, 11], "at_400_°C_where_the_cycles_give_no_growth": {"left_on_each_nm2": {"C*": 1.0, "cyclo[CCCHCHCH]*": 0.84, "CCHCHCC*": 0.72, "C2*": 0.54}}}, "r²SCAN+rVV10": {"outcomes": {"50 to 75 °C": "no growth of ZrAl3", "100 to 175 °C": "no growth of ZrAl3, with solid ZrC favoured", "200 to 250 °C": "no growth of ZrAl3, with solid C favoured", "275 to 325 °C": "no growth of ZrAl3, with solid C favoured; the co-reactant by itself, from the clean face, goes on depositing its own metal", "350 to 475 °C": "the cycles deposit an excess of the co-reactant's metal, with solid C favoured; the co-reactant by itself, from the clean face, goes on depositing its own metal", "500 to 525 °C": "the cycles deposit an excess of the co-reactant's metal, off the film's composition, with solid C favoured; the co-reactant by itself, from the clean face, goes on depositing its own metal", "550 to 650 °C": "the cycles deposit an excess of the co-reactant's metal, off the film's composition; the co-reactant by itself, from the clean face, goes on depositing its own metal"}, "°C": [100, 150, 200, 250, 300, 350, 400], "Zr in a cycle": [0, 0, 0, 0, 0, 0, 0.011], "Al in a cycle": [0, 0, 0, 0, 0, 2.2, 42], "Zr from the precursor alone, with no sink for its carbon": [0, 0, 0, 0, 0, 0, 0.0058], "Zr from the precursor alone, if its residues can form solids, and its carbon graphite, with no barrier": [0, 0, 0, 0, 0, 0, 0.072], "atoms from Al(CH3)2Cl alone, in one dose after a long exposure of the clean face": [0, 0, 0, 0, 1.2, 17, 130], "C left in broken ligands by its first dose": [0.13, 3.9, 5.9, 5.7, 5.8, 6.6, 8.4], "at_325_°C_where_the_cycles_give_no_growth": {"left_on_each_nm2": {"Al*": 5.6, "cyclo[CCCHCHCH]*": 1.5, "C2H2*": 0.76, "CHCHC*": 0.16}}}, "optB88-vdW": {"outcomes": {"50 °C": "no growth of ZrAl3", "75 to 250 °C": "no growth of ZrAl3, with solid ZrC favoured", "275 to 400 °C": "etching, with solid ZrC favoured", "425 to 450 °C": "etching, with solid ZrC favoured; a dose converts or removes nearly all of the main solid within reach, so the amounts may depend on that assumed depth", "475 to 550 °C": "etching, with solid C favoured; a dose converts or removes nearly all of the main solid within reach, so the amounts may depend on that assumed depth", "575 to 650 °C": "etching; a dose converts or removes nearly all of the main solid within reach, so the amounts may depend on that assumed depth"}, "°C": [100, 150, 200, 250, 300, 350, 400], "Zr in a cycle": [0, 0, -0.0084, -0.089, -0.41, -0.84], "Al in a cycle": [0, 0, -0.025, -0.27, -1.2, -1.1, -2.5], "Zr from the precursor alone, with no sink for its carbon": [0, 0, 0, 0, 0, 0.0059, 0], "Zr from the precursor alone, if its residues can form solids, and its carbon graphite, with no barrier": [0, 0, 0, 0, 0, 0.03, 0.0065], "still_changing_in_the_last_cycle": "175 °C", "C left in broken ligands by its first dose": [0.13, 2.6, 5.8, 6.4, 7.2, 9.2, 9.5], "at_250_°C_where_the_cycles_give_no_growth": {"left_on_each_nm2": {"cyclo[CCCHCHCH]*": 2.2, "AlCl3*": 1.4, "CH2*": 0.73}}}, "RPBE": {"outcomes": {"50 to 650 °C": "no growth of ZrAl3"}, "°C": [100, 150, 200, 250, 300, 350, 400], "Zr in a cycle": [0, 0, 0, -0.031, -0.064, 0, 0], "Al in a cycle": [0, -0.0056, -0.042, -0.092, -0.19, 0, 0], "Zr from the precursor alone, with no sink for its carbon": [0, 0, 0, 0, 0, 0, 0], "Zr from the precursor alone, if its residues can form solids, and its carbon graphite, with no barrier": [0, 0, 0, 0, 0, 0, 0], "still_changing_in_the_last_cycle": "225 °C", "where_the_film_loses_almost_only_Al,_which_can't_last": "125 to 200 °C", "C left in broken ligands by its first dose": [0, 0, 0, 0, 0, 0, 0], "at_400_°C_where_the_cycles_give_no_growth": {"left_on_each_nm2": {"Al*": 2.0}}}, "rev-vdW-DF2, if every adsorbate crowds every other": {"50 °C": "no growth of ZrAl3, with solid ZrH2 favoured", "75 to 250 °C": "no growth of ZrAl3, with solid ZrC favoured", "275 to 425 °C": "no growth of ZrAl3, with solid C favoured", "450 to 475 °C": "no growth of ZrAl3, with solid ZrC favoured", "500 °C": "etching, with solid ZrC favoured; a dose converts or removes nearly all of the main solid within reach, so the amounts may depend on that assumed depth", "525 to 650 °C": "etching; a dose converts or removes nearly all of the main solid within reach, so the amounts may depend on that assumed depth"}, "rev-vdW-DF2, if a metal atom can join or leave the film with one halogen, as at a kink": {"50 to 125 °C": "no growth of ZrAl3, with solid ZrC favoured", "150 to 175 °C": "no growth of ZrAl3, with solid C favoured", "200 to 250 °C": "no growth of ZrAl3, with solid ZrC favoured", "275 to 400 °C": "etching, with solid ZrC favoured", "425 to 450 °C": "etching, with solid ZrC favoured; a dose converts or removes nearly all of the main solid within reach, so the amounts may depend on that assumed depth", "475 to 500 °C": "etching, with solid C favoured; a dose converts or removes nearly all of the main solid within reach, so the amounts may depend on that assumed depth", "525 to 650 °C": "etching; a dose converts or removes nearly all of the main solid within reach, so the amounts may depend on that assumed depth"}}, "one_simulated_cycle": {"about": "Cycle 5 of rev-vdW-DF2's simulation at 400 °C, on each nm². Only the largest amounts are given.", "doses": [{"dose": "ZrCp2Cl2", "gases_given_off_less_taken_up": {"H2(g)": 0.55, "ZrCp2Cl2(g)": -0.27, "AlCl(g)": 0.14, "ZrCl4(g)": 0.096, "C2H2(g)": 0.015, "AlCp(g)": 0.014, "AlCl3(g)": 0.006}, "left_after_its_purge": {"C*": 1.0, "cyclo[CCCHCHCH]*": 0.93, "CCHCHCC*": 0.86, "C2*": 0.68, "Zr(cyclo[CCHCHCHCH])*": 0.13, "Zr(Cp)*": 0.081}, "change_in_solids": {"ZrAl3(s)": -0.1, "ZrAl2(s)": 0.07}}, {"dose": "Al(CH3)2Cl", "gases_given_off_less_taken_up": {"Al(CH3)2Cl(g)": -1200000, "Al(CH3)3(g)": 580000, "Al(CH3)Cl2(g)": 580000, "AlCl3(g)": 410, "[Al(CH3)2Cl]2(g)": -320, "CH3(g)": 36, "H2(g)": 35}, "left_after_its_purge": {"CCHCHCC*": 1.6, "cyclo[CCCHCHCH]*": 1.4, "C*": 0.6, "C2*": 0.37, "CHCHC*": 0.19, "Al*": 0.089}, "change_in_solids": {"ZrAl3(s)": 1.2, "ZrAl2(s)": -1.1, "Zr2Al3(s)": -0.02}}, {"dose": "H2", "gases_given_off_less_taken_up": {"H2(g)": -1.6, "AlCp(g)": 1.1, "C2H2(g)": 0.45, "C2H4(g)": 0.054, "CpH(g)": 0.042}, "left_after_its_purge": {"C*": 1.0, "cyclo[CCCHCHCH]*": 0.84, "CCHCHCC*": 0.72, "C2*": 0.54, "Al*": 0.062}, "change_in_solids": {"ZrAl3(s)": -1.1, "ZrAl2(s)": 1.1}}]}, "simulated_window_up_to_400_°C": {"rev-vdW-DF2": "none", "r²SCAN+rVV10": "none", "optB88-vdW": "none", "RPBE": "none", "agreement": "No functional has one.", "rev-vdW-DF2, if every adsorbate crowds every other": "none", "rev-vdW-DF2, if a metal atom can join or leave the film with one halogen, as at a kink": "none"}}